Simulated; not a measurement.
{"formula": "C10H9NO3S", "space_group": "P-1", "property": "spin–orbit splittings at the band edges", "method": {"name": "r²SCAN with spin–orbit coupling", "program": "dft", "known_error": "In our tests on 11 semiconductors with no atom heavier than tellurium, r²SCAN's split-off energies were typically 5% under the measured ones (in Carrier and Wei, arXiv:cond-mat/0403409), while its gaps are usually too narrow, and its spin splittings have had only one test against measurement (Sakano et al., arXiv:1205.3005)."}, "notes": ["The bands, and so the gap, were made self-consistent with spin–orbit coupling, with no atom moved.", "The crystal has an inversion, which with time reversal keeps every level twofold, so no band's spins are split.", "Coordinates of k are in the reciprocal axes of the conventional cell.", "The remaining notes are on the crystal's structure and ground state.", "In a crystal of molecules, the gap in r²SCAN+rVV10 was typically 35 to 45% narrower than by G₀W₀ in our tests."], "values": {"r²SCAN_gap_without_the_coupling_eV": 3.68, "r²SCAN_gap_with_the_coupling_eV": 3.68, "valence_top_at": "near k = (0.17, −0.54, 0.38)", "conduction_bottom_at": "zone-boundary point k = (0, 0.5, −0.5)", "valence_spin_splitting_meV": 0, "valence_spin_splitting_coefficient_α_eV_Å": 0, "conduction_spin_splitting_meV": 0, "conduction_spin_splitting_coefficient_α_eV_Å": 0}, "structure": {"cell": {"a": 6.839, "b": 7.857, "c": 10.145, "alpha": 104.25, "beta": 93.79, "gamma": 112.57}, "sites": [["C", "2i", 0.0897, 0.2825, 0.1349], ["C", "2i", 0.1893, 0.7694, 0.4074], ["C", "2i", 0.2096, 0.4668, 0.3877], ["C", "2i", 0.211, 0.9541, 0.4706], ["C", "2i", 0.2406, 0.6574, 0.4784], ["C", "2i", 0.2897, 0.3003, 0.0767], ["C", "2i", 0.2833, 0.0251, 0.6131], ["C", "2i", 0.3138, 0.7292, 0.62], ["C", "2i", 0.3322, 0.9136, 0.6864], ["C", "2i", 0.3731, 0.1713, 0.0654], ["H", "2i", 0.0364, 0.7259, 0.942], ["H", "2i", 0.027, 0.1548, 0.1707], ["H", "2i", 0.1761, 0.0421, 0.4138], ["H", "2i", 0.3015, 0.1694, 0.6673], ["H", "2i", 0.2989, 0.0439, 0.0992], ["H", "2i", 0.3651, 0.4282, 0.0438], ["H", "2i", 0.3552, 0.6433, 0.676], ["H", "2i", 0.3885, 0.9739, 0.7969], ["H", "2i", 0.5194, 0.1916, 0.0234], ["O", "2i", 0.1315, 0.409, 0.8074], ["O", "2i", 0.2344, 0.724, 0.1435], ["O", "2i", 0.2436, 0.341, 0.4208], ["N", "2i", 0.1308, 0.4498, 0.2532], ["S", "2i", 0.0939, 0.6409, 0.2321]], "relaxed_in": "r²SCAN+rVV10", "starting_structure": "a measured one from the Crystallography Open Database"}, "ground_state": {"method": "r²SCAN+rVV10", "program": "dft", "energy_above_hull_meV_per_atom": 278, "magnetic_order": "none"}, "notes_on_the_results": {"notes": ["Without the coupling, neither edge is a threefold level that lies clear of the other bands, so no split-off energy is given.", "The remaining notes are on the crystal's structure and ground state.", "Its volume ends 8% smaller than in the measured structure from which it began. The calculation leaves out thermal and zero-point expansion."]}, "run_times": {"this_property": ["r²SCAN single point, 2 runs (48 atoms): 6 s (24 k-points) and 14 s (96 k-points) on 16 vCPUs (AMD EPYC).", "r²SCAN single point with band energies, 3 runs (48 atoms, 24 k-points): from 8 s (bands at 30 k-points) to 12 s (bands at 39 k-points) on 16 vCPUs (AMD EPYC), summing to 32 s.", "r²SCAN+SOC single point with band energies (48 atoms, 24 k-points, with a search for the band edges over many further k-points): 15 s on 16 vCPUs (AMD EPYC).", "Together these used 18 vCPU-minutes."]}}